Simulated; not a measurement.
{"formula": "BiFeO4", "space_group": "I4_1md", "property": "magnetocrystalline anisotropy and orbital moments", "method": {"name": "r²SCAN with spin–orbit coupling, by second variation with a local stand-in for r²SCAN's exchange–correlation kernel in the spins' response", "program": "dft", "known_error": "On insulators with first-row d³ or high-spin d⁵ ions in our tests, it missed the measured anisotropy by up to 0.35 meV per magnetic atom."}, "notes": ["The finest k-mesh has 2,048 points, with 89 empty bands and a smearing of 0.1 eV.", "An element's sites are numbered as they come in the structure.", "The remaining notes are on the crystal's structure and ground state.", "The ground state's two gaps alone don't show whether spin–orbit coupling has inverted the bands.", "In our tests on oxides, the gap in r²SCAN with a U missed measured ones by 0.5 eV on average, and was about as often too wide as too narrow.", "r²SCAN+U can choose the wrong magnetic order, or give one to a crystal that really has none."], "caution": "Some of these results are doubtful; see the notes after them.", "values": {"anisotropy_constant_MJ_per_m3": null}, "structure": {"cell": {"a": 6.758, "c": 6.381}, "sites": [["Bi", "4a", 0, 0, 0], ["Fe", "4a", 0, 0, 0.4835], ["O", "8b", 0, 0.3015, 0.5004], ["O", "8b", 0, 0.3111, 0.9858]], "relaxed_in": "r²SCAN+U (U = 2.5 eV on Fe)", "starting_structure": "a calculated one from the Open Quantum Materials Database"}, "ground_state": {"method": "r²SCAN+U", "program": "dft", "energy_above_hull_meV_per_atom": 43, "magnetic_order": "antiferromagnetic"}, "notes_on_the_results": {"notes": ["None of the figures below is given as a value, since r²SCAN loses the gap that the crystal has in its ground state.", "Spin–orbit coupling is added to the collinear state by second variation. In r²SCAN the spin moments within atomic spheres are Fe ±3.87, O2 ±0.05 μB. This calculation leaves out the U, so its moments and gap differ from the ground state's.", "The easy axis comes out as c. Spins at right angles to it, along a, cost 0.63 meV per magnetic atom more, so K = 1.39 MJ/m³, to within about 0.01 from the k-points and their smearing.", "Orbital moments within atomic spheres, in second variation, with the spins along c and then along a, and positive where parallel to the atom's spin: Fe 0.014 and 0.011 μB.", "In the calculated order, spins are opposed in all of the Fe–Fe pairs at 3.74 Å. The real crystal's pattern can be another."]}, "run_times": {"this_property": ["r²SCAN single point with force-theorem magnetic anisotropy (12 atoms, 5×5×5 k-mesh, spin-polarised): 69 s on 4 vCPUs (AMD EPYC).", "r²SCAN single point with force-theorem magnetic anisotropy, 2 runs (12 atoms, 256 k-points, spin-polarised): 46 s and 2.0 min (2,048-point k-mesh for the non-self-consistent bands) on 16 vCPUs (AMD EPYC).", "pymatgen, Ewald sums of magnetic dipoles: 1 s on 4 vCPUs (AMD EPYC).", "Together these used 50 vCPU-minutes."]}}